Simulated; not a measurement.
{"film": "amorphous InGaZnO₄ of low density (5.24 g/cm³)", "defect": "one H in an oxygen vacancy", "method": "Plane-wave PAW DFT in VASP 6.6.1, with the potentials In_d, Ga_d_GW, Zn, O and H, at 450 eV, in a periodic amorphous cell of about 72 metal atoms, made self-consistent at the one k-point (¼, ¼, ¼). Each run begins with a rough one in PBEsol, which in a charged cell gives a BRMIX warning, as it starts from neutral atoms. Every run is a single point at a structure that r²SCAN relaxed in our DFT code, in a cell that a learned potential had quenched. A defect's structure is a minimum from a search about one site. It needn't be the lowest there, nor its charge the stable one. The cell has one defect for about 100 O, and a uniform background cancels any charge. Its O are matched to the perfect film's by the least movement, which also names any vacant site, and a distance from the defect is from the nearest of that site and its H. r²SCAN and LAK are meta-GGAs, and HSE06 is a screened hybrid. A shift is a core electron's binding energy, as XPS sees it, less its element's mean in the perfect cell. An initial-state shift has no hole, and is that of the depth of r²SCAN's 1s level, for the metals too. A shift with the hole comes from the cost in total energy of taking an electron from one atom's O 1s, In 3d, Ga 2p or Zn 2p shell and out of the cell, while the valence electrons relax, without spin, and the atoms and the other core electrons are held. That cost less the 1s level's depth is set against its mean over eight O, or two atoms of that metal, drawn at random from the perfect cell, and the difference is added to the initial-state shift. A defect's cell is aligned with the perfect one on the levels of the half of the atoms that lie furthest from the defect. The atoms described are any hydroxyl's O, the nearest metal to any H on metal and, where electrons are trapped, the nearby metal or pair of metals whose spheres gain most s electrons in r²SCAN. Beside an H, those must also match the metals that hold the electrons in our DFT code. If that leaves no O or no metal, the most changed one is added, which is that within 4 Å whose 1s level the defect moves most, up or down. In, Ga and Zn count as bonded to O within 2.65, 2.35 and 2.5 Å, and to H within 2.45, 2.2 and 2.25, and H to O within 1.3.", "film's_making": "The film is modelled by 8 cubic, periodic and stoichiometric cells of 168 atoms, with no surface and no hydrogen of their own. A learned potential cooled each from a melt, at 10 K/ps from 1,900 to 700 K, in a swollen box that it then released, which left it less dense, with wider voids. r²SCAN relaxed the cells to zero pressure, though a cube keeps a shear stress of about 1 GPa, and aged them: it put a vacancy (neutral, and +2) or a proton at each O, or a hydride beside each metal atom, relaxed, undid that and relaxed again, and kept any form that was over 0.04 eV lower with no O–O or metal–metal bond. A wider search can still find lower ones. A sputtered or ALD film isn't made so, and its structure may differ.", "known_errors": "An initial-state shift can have the wrong sign beside a defect: in our first 450 or so defects, r²SCAN's hole added 0.4 to 1.0 eV at a hydroxyl, and took 0.3 to 1.0 eV from a metal with trapped electrons, 0.2 ± 0.1 from a hydride's metal and 0.1 ± 0.2 from an O beside a vacancy. Beside a charged defect that was alone, with no free carriers, the shifts would be roughly 0.2 eV higher for each positive charge and lower for each negative one, which can be 100% of them, and that isn't added. The few drawn atoms leave the zero of the shifts with a hole unsure by about 0.04 eV, or 8% of a shift of 0.5 eV. In five defects' cells, a cutoff of 600 eV or four k-points moved r²SCAN's shifts by at most 0.01 eV, or 2% of their mean size. Between gases, such shifts were within about 5% of those of PySCF with all electrons, though each metal had only two or three gases. No larger cell was tried, and no second code has repeated a film.", "lab_check": "Against hydroxyls' measured O 1s shifts in eight crystalline hydroxides and oxyhydroxides, r²SCAN's were 14% (0.16 eV) off on average, mostly too small, which passes our bar of 25%. LAK's and HSE06's were 12% off. In amorphous InGaZnO₄, ZnGa₂O₄ and ZnAl₂O₄, seven separations of O 1s from a metal's line, less the same in that metal's own oxide, were 92% (0.23 eV) off in r²SCAN, which misses that bar, though the sources themselves scatter by 0.1 to 0.3 eV. The shifts of metal–metal bonds in GaSe and InSe had the right sign and were 33% too small, but are too few for a test. No shift at a vacancy or a hydride was checked.", "series": "XPS shifts: single H atoms in oxygen vacancies in amorphous InGaZnO₄ of low density (5.24 g/cm³)", "cell": {"name": "cell 3, site 140", "atoms_with_no_defect": "In24 Ga24 Zn24 O96", "side_Å": 13.47, "film's_density_g/cm³": 5.24}, "charge": "+1", "hydrogen_is": "H on metal", "metals_about_the_vacant_site_in_the_perfect_film": "Ga2Zn", "atoms_within_4_Å_of_the_defect_or_described_below,_by_their_numbers_in_this_cell,_xyz_in_Å": "the vacant site: 0.20 -0.54 0.07; H 167: 0.00 0.00 0.00; Ga 34: -0.81 0.16 1.36; Zn 70: 1.88 0.55 -0.28; O 158: 2.49 -0.71 1.12; Ga 46: 1.92 -2.47 0.86; O 133: -1.46 -1.42 2.07; O 117: 0.43 0.90 2.66; O 140: -2.20 1.36 1.44; O 159: 1.77 -2.87 -0.86; O 105: 2.26 -0.05 -2.05; O 93: 2.01 2.31 0.28; Zn 49: 1.56 -1.73 -2.43; O 144: 0.97 -3.06 2.31; Zn 51: 2.16 -0.07 3.04; Zn 57: 1.20 2.82 1.93", "about_this_form": ["A wider search in r²SCAN has since found a lower form at this site and charge."], "atoms": [{"line": "O 1s of atom 159", "is": "the most changed O within 4 Å", "neighbours_(and_how_many_O_each_metal_has)": "Ga at 1.77 Å (4 O), Zn at 1.96 Å (4 O), Zn at 1.97 Å (4 O)", "from_the_defect_Å": 2.96, "in_the_perfect_film": "Ga at 1.80 Å (4 O), Zn at 1.92 Å (4 O), Zn at 1.95 Å (4 O)", "moved_from_there_Å": 0.1, "initial-state_shift_in_r²SCAN_eV": 0.24, "of_which_the_change_from_the_perfect_film_eV": 0.49, "shift_with_the_hole_eV": {"r²SCAN": 0.29, "LAK": 0.28, "HSE06": 0.29}}, {"line": "Ga 2p of atom 34", "is": "the nearest metal to an H on metal", "neighbours": "O at 1.83, 1.85 and 1.94 Å; H at 1.59 Å; nearest metal Ga at 3.02 Å", "from_the_defect_Å": 1.59, "in_the_perfect_film": "O at 1.82, 1.82, 1.85 and 1.95 Å; nearest metal Ga at 3.03 Å", "moved_from_there_Å": 0.1, "initial-state_shift_in_r²SCAN_eV": 0.39, "of_which_the_change_from_the_perfect_film_eV": 0.33, "shift_with_the_hole_eV": {"r²SCAN": 0.28, "LAK": 0.27, "HSE06": 0.28}}], "other_atoms_within_4_Å": {"columns": "the atom (and its neighbours), its distance from the defect in Å, its initial-state shift in r²SCAN, and the change in that from the perfect film, in eV", "rows": ["Zn 70 (3 O and 1 H, was 4 O) 1.98 0.36 0.49", "O 158 (InGaZn2) 2.53 0.56 0.44", "Ga 46 (4 O) 2.70 0.53 0.51", "O 133 (InGa2) 2.74 0.04 0.05", "O 117 (Ga2Zn2) 2.84 0.74 0.00", "O 140 (Ga2Zn) 2.95 -0.09 -0.08", "O 105 (InZn2) 3.00 0.18 0.21", "O 93 (InZn2) 3.07 -0.64 -0.04", "Zn 49 (4 O) 3.09 0.38 0.21", "O 144 (InGa2) 3.45 0.55 0.07", "Zn 51 (4 O) 3.59 0.13 0.17", "Zn 57 (4 O) 3.62 -0.91 -0.05"]}, "initial-state_shifts_in_r²SCAN_of_the_cell's_95_O": {"mean_change_from_the_perfect_film_of_the_8_within_4_Å_eV": 0.14, "greatest_eV": {"here": 1.17, "at_the_same_sites_in_the_perfect_film": 1.15}, "number_over_+0.8_eV": {"here": 6, "at_the_same_sites_in_the_perfect_film": 4}}, "rough_addition_to_the_shifts_beside_the_defect_if_it_were_alone,_with_no_background_or_free_carriers,_as_a_point_charge_in_the_film's_calculated_static_permittivity_eV": 0.25, "mean_seconds_for_one_hole_on_16_vCPUs,_with_the_last_two_starting_from_r²SCAN's_orbitals": {"the start in PBEsol": 326, "r²SCAN": 530, "LAK": 607, "HSE06": 2792}, "run_times": ["r²SCAN ground state, with core levels and field gradients, in VASP, 2 runs (168 atoms): 742 to 925 s each on 16 vCPUs (AMD EPYC, Intel Xeon).", "single points with a core hole in r²SCAN, then LAK, then HSE06, in VASP, 2 runs (168 atoms): 3,581 to 4,932 s each on 16 vCPUs (Intel Xeon).", "LAK ground state, with core levels and field gradients, in VASP (168 atoms): 664 s on 16 vCPUs (Intel Xeon).", "HSE06 ground state, with core levels and field gradients, in VASP (168 atoms): 2,850 s on 16 vCPUs (AMD EPYC)."]}